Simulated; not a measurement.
{"formula": "ScMn4As2", "space_group": "P4_2/mnm", "property": "relaxed structure and formation energy", "method": {"name": "r²SCAN", "program": "dft", "known_error": "On magnetic metals in our tests, it missed measured formation enthalpies by 0.08 eV per atom and volumes by 2% on average. Its competing phases and elements may have used any of our builds. Put on one zero, their energies agreed within 0.13 meV per atom in nine of ten, but about one magnetic run in fifty ended in another state."}, "notes": ["The hull is built from a list of measured and predicted phases of these elements, in the same method. Most of those were relaxed by a learned potential and then loosely by DFT, which in a few left the potential's cell as it was.", "In our tests the cohesive energies of 22 transition metals missed by 0.4 eV per atom on average, and a compound carries its elements' errors in proportion.", "The states at the Fermi level are averaged over about 0.1 eV.", "Our list of phases has no other structure of this formula, so none was compared.", "r²SCAN can give a metal moments that are too large, or that the real one lacks, and can choose the wrong order.", "r²SCAN's large moments on Mn made several metals' volumes over 5% too large in our tests."], "structure": {"cell": {"a": 7.449, "c": 3.892}, "sites": [["Sc", "2a", 0, 0, 0], ["Mn", "8i", 0.1495, 0.5944, 0], ["As", "4f", 0.3012, 0.3012, 0]], "relaxed_in": "r²SCAN", "before_relaxation": {"source": "a guess, made by putting other elements into another crystal's structure, and relaxing or resizing it with learned potentials", "space_group": "P4_2/mnm", "cell": {"a": 7.564, "c": 3.933}, "sites": [["Sc", "2a", 0, 0, 0], ["Mn", "8i", 0.1513, 0.5904, 0], ["As", "4f", 0.2949, 0.2949, 0]]}}, "values": {"formation_energy_eV_per_atom": -0.508, "energy_above_hull_meV_per_atom": 105, "cohesive_energy_eV_per_atom": 3.75, "band_gap_eV": 0.0, "states_at_fermi_level_per_eV_per_atom": 0.48, "unenhanced_sommerfeld_coefficient_mJ_per_K2_per_mol_of_atoms": 1.13, "density_g_per_cm3": 6.37, "volume_Å3_per_atom": 15.43, "magnetic_order": "antiferromagnetic", "kind_of_order_is_decided_in_this_method": true, "net_moment_μB_per_formula_unit": 0.0, "dimensions_of_bonding": 3, "is_polar": false, "nearest_neighbours_Å": {"Mn–As": 2.46, "Sc–As": 2.86}, "neighbours": {"Sc": "6 As (4 at 2.86 and 2 at 3.17 Å) and 12 Mn (4 at 3.22 and 8 at 3.33 Å) [ScAs₆ octahedron, uneven bonds, angles 86 to 94°]", "Mn": "3 As (1 at 2.46 and 2 at 2.51 Å), 6 Mn (1 at 2.63, 4 at 2.69 and 1 at 2.70 Å) and 3 Sc (1 at 3.22 and 2 at 3.33 Å)", "As": "6 Mn (2 at 2.46 and 4 at 2.51 Å) and 3 Sc (2 at 2.86 and 1 at 3.17 Å)"}, "shortest_distances_of_other_pairs_Å": {"Sc–Sc": 3.89}, "lowest_mixture_of_other_formulas": [{"formula": "Mn3As", "space_group": "Cmcm", "share_of_atoms": 0.571, "formation_energy_eV_per_atom": -0.275, "structure_is_from": "the Materials Project"}, {"formula": "ScAs", "space_group": "Fm-3m", "share_of_atoms": 0.286, "formation_energy_eV_per_atom": -1.593, "structure_is_from": "the Materials Project"}, {"formula": "Mn", "share_of_atoms": 0.143}], "energy_above_that_mixture_meV_per_atom": 105}, "notes_on_the_results": {"notes": ["DFT reaches this structure both by itself and after a learned potential has taken the relaxation's first steps. No distortion of lower symmetry was looked for, except any that an order of spins or orbitals brings, so the crystal may be unstable against one.", "Through its 6 As, Sc shares edges with 2 Sc and 12 Mn, and corners with 8 Sc (Sc–As–Sc 137°) and 12 Mn. Through its 3 As, Mn shares edges with 3 Sc and 1 Mn, and corners with 3 Sc and 13 Mn (Mn–As–Mn 66 to 145°).", "The formation energy is relative to hcp Sc (ferromagnetic in r²SCAN, unlike the real metal; the moments lower that metal by about 40 meV per Sc atom), antiferromagnetic δ-Mn (lower in r²SCAN than its usual form) and black As (not its usual form).", "The relaxed crystal is itself among the listed phases, one built by analogy with a form of ScNi₄As₂."]}, "run_times": {"relaxation_and_ground_state": ["The learned potential PET-OMat, first guess at the structure, which DFT may not use (14 atoms): 10 s on 4 vCPUs (AMD EPYC).", "r²SCAN single point, 9 runs (14 atoms, spin-polarised): from 18 s (48 k-points) to 44 s (160 k-points, light settings) on 4 vCPUs (Intel Xeon), summing to 4.0 min.", "r²SCAN single point, 39 runs (spin-polarised): from 7 s (14 atoms, 160 k-points, light settings) to 50 s (14 atoms, 400 k-points) on 16 vCPUs, summing to 15 min.", "r²SCAN relaxation, 8 runs (14 atoms, spin-polarised): from 14 s (72 k-points, 5 steps) to 1.8 min (160 k-points, 7 steps) on 16 vCPUs, summing to 5.6 min.", "r²SCAN single point, 2 runs (14 atoms, spin-polarised): 42 s (54 k-points) and 75 s (160 k-points, light settings) on 4 vCPUs (Intel Xeon).", "r²SCAN single point with band energies (14 atoms, 400 k-points, bands at 198 k-points, spin-polarised): 34 s on 16 vCPUs (Intel Xeon).", "Together these used 6.1 vCPU-hours."]}}